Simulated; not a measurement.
{"formula": "YPdSi", "space_group": "Pmmn", "property": "Bader charges", "method": {"name": "r²SCAN, with Bader's analysis of the density", "program": "our DFT code", "known_error": "In our tests on over 100 crystals, our DFT code's and VASP's mean charges of an element differed by 0.01 e in the median, and by about 0.3 e at most, in perchlorates, where our DFT code's match a calculation with all the electrons."}, "notes": ["Sites are numbered by element in the order of the structure's list, and are given only where an element's atoms differ by 0.05 e or more.", "A Bader charge is not an oxidation state: in a salt it's usually smaller, and in an alloy it also counts how the atoms share the space.", "Our own script averages the atoms' charges, and gives any maximum of the density on a bond between two like atoms of a non-metal or metalloid to those atoms.", "Electrons between the atoms, as in an electride, count as an atom's unless the density has a maximum there."], "values": {"mean_charges_e": {"Y": 1.73, "Pd": -1.17, "Si": -0.56}, "charges_of_unlike_sites_e": {"Y1": 1.69, "Y2": 1.75, "Y3": 1.74, "Si1": -0.63, "Si2": -0.49}, "mean_basin_volumes_Å3": {"Y": 14.8, "Pd": 22.1, "Si": 19.3}}, "structure": {"origin_choice": 2, "cell": {"a": 4.322, "b": 13.996, "c": 7.437}, "sites": [["Y", "2a", 0.25, 0.25, 0.1995], ["Y", "2b", 0.25, 0.75, 0.2081], ["Y", "4e", 0.25, 0.002, 0.2891], ["Pd", "4e", 0.25, 0.1419, 0.5762], ["Pd", "4e", 0.25, 0.5947, 0.9186], ["Si", "4e", 0.25, 0.1036, 0.9077], ["Si", "4e", 0.25, 0.6576, 0.5904]], "relaxed_in": "r²SCAN", "starting_structure": "a calculated one from the Materials Project"}, "ground_state": {"method": "r²SCAN", "program": "our DFT code", "energy_above_hull_meV_per_atom": 0, "magnetic_order": "none"}, "run_times": {"this_property": ["Our DFT code, r²SCAN single point with Bader charges (24 atoms, 216 k-points): 33 s on 16 vCPUs (Intel Xeon)."]}}